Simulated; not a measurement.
{"formula": "AgSbS2", "space_group": "C2/c", "property": "Seebeck coefficient against doping and temperature", "of": {"carriers": "electrons"}, "method": {"name": "Boltzmann equation at a constant relaxation time, on r²SCAN's bands with spin–orbit coupling", "program": "The DFT code and BoltzTraP2 26.3.1", "known_error": "In our only tests with gaps over 1 eV in r²SCAN, on three oxides and TiCoSb, whose gaps reach 2.2 eV, it fell short of all 14 measured coefficients, typically by a third. Our checks add no k-points between the lines that a note describes, so a value can occasionally be off by several times what they show, above all where many bands cross near an edge, as in a supercell."}, "notes": ["Each mass is that of one parabolic band with as many electrons and the same conductivity or Seebeck coefficient.", "While one sign of carrier conducts, the coefficient depends on how the relaxation time changes with energy, and not on its length. The second set of values has scattering in proportion to the density of states, which in doped crystals missed measurements by more, nearly always falling short, and sometimes had the wrong sign.", "The highest power factor is sought among the dopings of 10¹⁷ to 10²¹ per cm³ that give the coefficient the carriers' own sign, and leave the Fermi level within 0.5 eV of the gap.", "Doping only moves the Fermi level in the static crystal's bands, which is crude at 10²¹ per cm³. Phonon drag and polarons are left out, and whether the crystal can be so doped or so heated isn't calculated.", "The remaining notes are on the crystal's structure and ground state.", "r²SCAN puts Cu's and Ag's filled d levels too high, so such a compound's gap is typically 0.6 to 1.1 eV too narrow, and can close."], "caution": "Some of these results are doubtful; see the notes after them.", "values": {"net_doping_per_cm3": [1e+18, 1e+19, 1e+20, 1e+21], "seebeck_coefficient_microvolt_per_K": {"300 K": [-526, -330, -151, -26], "600 K": [-613, -415, -222, -62], "900 K": [-660, -463, -267, -96]}, "seebeck_coefficient_with_scattering_by_density_of_states_microvolt_per_K": {"300 K": [-466, -272, -108, 14], "600 K": [-565, -368, -180, -9], "900 K": [-612, -414, -220, -36]}, "seebeck_coefficient_by_axis_microvolt_per_K": {"best conducting": {"300 K": [-533, -337, -158, -28], "600 K": [-618, -420, -226, -65], "900 K": [-665, -467, -272, -101]}, "second": {"300 K": [-527, -331, -153, -21], "600 K": [-614, -416, -223, -49], "900 K": [-655, -457, -260, -75]}, "third": {"300 K": [-479, -282, -93, -97], "600 K": [-560, -362, -174, -156], "900 K": [-655, -460, -276, -191]}}, "conductivity_over_relaxation_time_1e18_per_ohm_m_s": {"300 K": [0.037, 0.37, 3.4, 24], "600 K": [0.032, 0.32, 3.0, 22], "900 K": [0.027, 0.27, 2.6, 19]}, "conductivity_over_relaxation_time_by_axis_1e18_per_ohm_m_s": {"best conducting": {"300 K": [0.055, 0.54, 5.2, 38], "600 K": [0.049, 0.49, 4.7, 35], "900 K": [0.043, 0.43, 4.1, 32]}, "second": {"300 K": [0.047, 0.47, 4.4, 32], "600 K": [0.041, 0.41, 3.9, 28], "900 K": [0.034, 0.34, 3.3, 23]}, "third": {"300 K": [0.01, 0.099, 0.71, 1.7], "600 K": [0.0056, 0.055, 0.45, 2.5], "900 K": [0.0041, 0.041, 0.37, 3.1]}}, "undoped_seebeck_coefficient_microvolt_per_K": {"900 K": -347}, "undoped_seebeck_coefficient_with_scattering_by_density_of_states_microvolt_per_K": {"900 K": -770}, "undoped_seebeck_coefficient_by_axis_microvolt_per_K": {"best conducting": {"900 K": null}, "second": {"900 K": null}, "third": {"900 K": 342}}, "undoped_conductivity_over_relaxation_time_1e18_per_ohm_m_s": {"900 K": 0.00075}, "undoped_conductivity_over_relaxation_time_by_axis_1e18_per_ohm_m_s": {"best conducting": {"900 K": 0.001}, "second": {"900 K": 0.001}, "third": {"900 K": 0.00024}}, "undoped_carriers_of_each_sign_per_cm3": {"900 K": 1.9e+16}, "fermi_level_above_the_conduction_band_bottom_eV": {"300 K": [-0.09, -0.03, 0.05, 0.25], "600 K": [-0.25, -0.12, 0.01, 0.23], "900 K": [-0.42, -0.24, -0.05, 0.2]}, "conductivity_mass_in_electron_masses": {"300 K": [0.75, 0.76, 0.82, 1.2], "600 K": [0.89, 0.89, 0.93, 1.3], "900 K": [1.0, 1.0, 1.1, 1.5]}, "seebeck_mass_in_electron_masses": {"300 K": [1.3, 1.3, 1.3, 0.88], "600 K": [1.3, 1.3, 1.2, 1.0], "900 K": [1.2, 1.2, 1.2, 1.1]}, "highest_power_factor_over_relaxation_time_1e10_W_per_m_K2_s": {"300 K": 7.9, "600 K": 16, "900 K": 23}, "doping_at_that_power_factor_per_cm3": {"300 K": 1e+20, "600 K": 2e+20, "900 K": 3e+20}, "seebeck_coefficient_at_that_power_factor_microvolt_per_K": {"300 K": -144, "600 K": -168, "900 K": -171}, "gap_of_these_bands_eV": 1.57}, "structure": {"cell": {"a": 12.797, "b": 4.626, "c": 13.273, "beta": 98.65}, "sites": [["Ag", "4a", 0, 0, 0], ["Ag", "4e", 0, 0.4914, 0.25], ["Sb", "8f", 0.2452, 0.0246, 0.8723], ["S", "8f", 0.1088, 0.3074, 0.4142], ["S", "8f", 0.1439, 0.1524, 0.699]], "relaxed_in": "r²SCAN", "starting_structure": "a calculated one from the Materials Project"}, "ground_state": {"method": "r²SCAN", "program": "dft", "energy_above_hull_meV_per_atom": 0, "magnetic_order": "none"}, "notes_on_the_results": {"notes": ["The bands have a gap of 1.57 eV, against a gap of 1.60 eV without spin–orbit coupling.", "The sums count the calculated bands' states within 1.2 eV of the band edges, with BoltzTraP2's limit on the Fermi function's argument (fd._FD_XMAX) set to 60. For the second set, our script finds the mean squared velocity at each energy in bins of 0.005 meV, on up to eight randomly shifted k-meshes.", "BoltzTraP2 interpolated the bands from 1,587 k-points that symmetry leaves distinct, and misses further points near the edges by about 1 meV. The crystal's lattice planes lie up to 13.1 Å apart, so each k-point near a band edge was put on a line of 16 across the zone, at right angles to those planes. As a check, the sums were repeated with lines of half as many, and with a Fourier series that is smoother from one line to the next, each time with other random shifts. That changes the given tables of Seebeck coefficients and conductivities by 4% or less, with a coefficient's size taken as at least 86 μV/K and at most 500. Any that it changes by over 5%, or doesn't give, is null, as is an axis's coefficient wherever its conductivity is. So is any mass or power factor that rests on one, or itself changes by over 10%, or whose best doping isn't settled.", "The undoped values hang on the gap, and the coefficient above all on the assumption that electrons and holes have the same relaxation time. At 900 K they hold only for a perfect crystal, since a real one's defects can outnumber so few carriers. At 300 and 600 K so few carriers cross the gap that they aren't given.", "The values without an axis are for grains of all orientations side by side. In so low a symmetry the axes are the conductivity's principal ones, which are found anew at each doping and temperature. It can conduct under 5% as well along the third as it does at best, so the coefficient there is of little use.", "The remaining notes are on the crystal's structure and ground state.", "The crystal's relaxation began in space group Cc with 16 atoms in the primitive cell, and ended within 0.03 Å of the higher symmetry of space group C2/c.", "Learned potentials relaxed some other structures of this formula and put them higher, and DFT didn't calculate them, so one may still be lower."]}, "run_times": {"this_property": ["r²SCAN+SOC single point with band energies, 3 runs (16 atoms, 30 k-points): from 49 s (bands at 35 k-points) to 3.7 min (bands at 205 k-points) on 16 vCPUs (AMD EPYC), summing to 6.8 min.", "r²SCAN+SOC single point with band energies, 6 runs (16 atoms, 30 k-points): from 4.5 min to 10 min (both of those: bands at 208 k-points) on 16 vCPUs (Intel Xeon), summing to 39 min.", "BoltzTraP2, band interpolation and Boltzmann transport, 3 runs (16 atoms, 15 bands): from 21 s (799 irreducible k-points) to 53 s (1,587 irreducible k-points) on 4 vCPUs (AMD EPYC), summing to 2.1 min.", "Together these used 12 vCPU-hours."]}}